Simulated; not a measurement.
{"formula": "Mg3Ir2In", "space_group": "Cmmm", "property": "orbital make-up of the electronic states", "method": {"name": "r²SCAN, with Löwdin's projections of the states", "program": "our DFT code", "known_error": "In our tests on 61 crystals, our DFT code and VASP agreed within 0.05 eV on a centre and 1 point on a share nine times in ten, but another choice of orbitals often changes a share by 10 to 60% of itself, and typically moves a centre by 0.1 eV, or by 0.3 for an early metal's d and 0.7 for a metal's p."}, "notes": ["Our DFT code projects the states on free atoms' orbitals, made orthogonal by Löwdin's method, and our own script averages over energy, so counts and shares are approximate.", "A shell's centre is the mean energy of the middle 80% of its filled states, over all its element's atoms, and its marks are the means around their 10% and 90% points. Its count includes its share of the bonds, so a formally empty shell has one too.", "Energies are from the Fermi level, and states are counted down to −12 eV, or −17 for In 5s and In 5p. A shell may have gaps between its marks, so its centre is a mean and needn't be a level. Weight in a distant band can pull a mark far out, and the centre too.", "Densities of states are of both spins, and are converged to about 5%, except beside narrow peaks and in dips. Those at the Fermi level are averaged over about 0.1 eV, so beside a steep edge they take in its tail.", "The rest of the states lies in shells that aren't named, such as most elements' outer s, or in no orbital, as between the atoms. Most metals' empty p shells aren't projected on, so their neighbours' counts and shares take in part of that weight.", "These states are calculated without spin–orbit coupling, which would split In 5p and Ir 5d."], "values": {"filled_shells": {"Ir 5d": {"electrons_per_atom": 8.5, "centre_eV": -2.24, "lower_mark_eV": -3.9, "upper_mark_eV": -0.8}, "In 5s": {"electrons_per_atom": 1.4, "centre_eV": -6.5, "lower_mark_eV": -8.7, "upper_mark_eV": -2.8}, "In 5p": {"electrons_per_atom": 3.1, "centre_eV": -3.28, "lower_mark_eV": -6.4, "upper_mark_eV": -0.6}}, "states_at_the_fermi_level_per_eV_per_atom": 0.28, "mean_states_per_eV_per_atom_in_ranges_from_the_fermi_level": {"−1.5 to 0 eV": 0.76, "−0.3 to 0 eV": 0.29, "0 to 0.3 eV": 0.29, "0 to 1.5 eV": 0.34}, "shares_at_the_fermi_level_percent": {"Ir 5d": 45, "In 5p": 24, "In 5s": 3, "the rest": 28}, "states_at_the_fermi_level_per_eV_per_atom_of_its_element": {"Ir 5d": 0.37, "In 5s": 0.053, "In 5p": 0.41}}, "structure": {"cell": {"a": 4.207, "b": 12.126, "c": 3.883}, "sites": [["Mg", "2a", 0, 0, 0], ["Mg", "4i", 0, 0.3215, 0], ["Ir", "4j", 0, 0.1641, 0.5], ["In", "2c", 0.5, 0, 0.5]], "relaxed_in": "r²SCAN", "starting_structure": "a calculated one from the Alexandria database"}, "ground_state": {"method": "r²SCAN", "program": "our DFT code", "energy_above_hull_meV_per_atom": 101, "magnetic_order": "none"}, "notes_on_the_results": {"notes": ["Within 1.5 eV of the Fermi level the density of states, per eV and atom and averaged over about 0.1 eV, is highest (1.12) at −0.85 eV. Within 1.5 eV of the Fermi level it is lowest (0.27) at +0.05 eV."]}, "run_times": {"this_property": ["Our DFT code, r²SCAN single point with density of states (6 atoms, 9×9×9 k-mesh, 17×17×17 k-mesh for the density of states): 14 s on 16 vCPUs (Intel Xeon)."]}}